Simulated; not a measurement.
{"formula": "FeAgSb6", "space_group": "C2/m", "property": "orbital make-up of the electronic states", "method": {"name": "r²SCAN+rVV10, with Löwdin's projections of the states", "program": "our DFT code", "known_error": "In our tests on 61 crystals, our DFT code and VASP agreed within 0.05 eV on a centre and 1 point on a share nine times in ten, but another choice of orbitals often changes a share by 10 to 60% of itself, and typically moves a centre by 0.1 eV, or by 0.3 for an early metal's d and 0.7 for a metal's p."}, "notes": ["Our DFT code projects the states on free atoms' orbitals, made orthogonal by Löwdin's method, and our own script averages over energy, so counts and shares are approximate.", "A shell's centre is the mean energy of the middle 80% of its filled states, over all its element's atoms, and its marks are the means around their 10% and 90% points. Its count includes its share of the bonds, so a formally empty shell has one too.", "Energies are from the Fermi level, and states are counted down to −12 eV, or −17 for Sb 5s and Sb 5p. A shell may have gaps between its marks, so its centre is a mean and needn't be a level. Weight in a distant band can pull a mark far out, and the centre too.", "Densities of states are of both spins, and are converged to about 5%, except beside narrow peaks and in dips. Those at the Fermi level are averaged over about 0.1 eV, so beside a steep edge they take in its tail.", "The rest of the states lies in shells that aren't named, such as most elements' outer s, or in no orbital, as between the atoms. Most metals' empty p shells aren't projected on, so their neighbours' counts and shares take in part of that weight.", "These states are calculated without spin–orbit coupling, which would split Sb 5p.", "The remaining notes are on the crystal's structure and ground state.", "r²SCAN puts the magnetic metals Cr, Fe and Co too low in energy beside many of their compounds, so one that has been made can seem unstable, most of all where that element is among its competing phases.", "r²SCAN+rVV10 can give a metal moments that are too large, or that the real one lacks, and can choose the wrong order."], "values": {"filled_shells": {"Fe 3d": {"electrons_per_atom": 7.1, "centre_eV": -1.72, "lower_mark_eV": -3.5, "upper_mark_eV": -0.6}, "Ag 4d": {"electrons_per_atom": 9.7, "centre_eV": -5.78, "lower_mark_eV": -6.5, "upper_mark_eV": -4.7}, "Sb 5s": {"electrons_per_atom": 1.7, "centre_eV": -9.5, "lower_mark_eV": -11.9, "upper_mark_eV": -4.7}, "Sb 5p": {"electrons_per_atom": 3.3, "centre_eV": -3.29, "lower_mark_eV": -7.6, "upper_mark_eV": -1.0}}, "states_at_the_fermi_level_per_eV_per_atom": 0.32, "mean_states_per_eV_per_atom_in_ranges_from_the_fermi_level": {"−1.5 to 0 eV": 0.6, "−0.3 to 0 eV": 0.28, "0 to 0.3 eV": 0.44, "0 to 1.5 eV": 0.46}, "shares_at_the_fermi_level_percent": {"Sb 5p": 56, "Fe 3d": 25, "Sb 5s": 9, "Ag 4d": 5, "the rest": 4}, "states_at_the_fermi_level_per_eV_per_atom_of_its_element": {"Fe 3d": 0.65, "Ag 4d": 0.14, "Sb 5s": 0.038, "Sb 5p": 0.24}}, "structure": {"cell": {"a": 13.175, "b": 9.257, "c": 9.393, "beta": 134.16}, "sites": [["Fe", "4e", 0.25, 0.25, 0], ["Ag", "4f", 0.25, 0.25, 0.5], ["Sb", "4i", 0.1387, 0, 0.2888], ["Sb", "4i", 0.176, 0, 0.0194], ["Sb", "8j", 0.0164, 0.3441, 0.8599], ["Sb", "8j", 0.1527, 0.1591, 0.6702]], "relaxed_in": "r²SCAN+rVV10", "starting_structure": "a calculated one from the Alexandria database"}, "ground_state": {"method": "r²SCAN+rVV10", "program": "our DFT code", "energy_above_hull_meV_per_atom": 95, "magnetic_order": "ferromagnetic"}, "notes_on_the_results": {"notes": ["Within 1.5 eV of the Fermi level the density of states, per eV and atom and averaged over about 0.1 eV, is highest (0.94) at the lower end of that range. Within 1.5 eV of the Fermi level it is lowest (0.27) at −0.15 eV."]}, "run_times": {"this_property": ["Our DFT code, r²SCAN+rVV10 single point with density of states (16 atoms, 6×6×6 k-mesh, 10×10×10 k-mesh for the density of states, spin-polarised): 6.2 min on 16 vCPUs (AMD EPYC)."]}}